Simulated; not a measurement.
{"formula": "Cu4AuZn5", "space_group": "P4/mmm", "property": "orbital make-up of the electronic states", "method": {"name": "r²SCAN, with Löwdin's projections of the states", "program": "our DFT code", "known_error": "In our tests on 61 crystals, our DFT code and VASP agreed within 0.05 eV on a centre and 1 point on a share nine times in ten, but another choice of orbitals often changes a share by 10 to 60% of itself, and typically moves a centre by 0.1 eV, or by 0.3 for an early metal's d and 0.7 for a metal's p."}, "notes": ["Our DFT code projects the states on free atoms' orbitals, made orthogonal by Löwdin's method, and our own script averages over energy, so counts and shares are approximate.", "A shell's centre is the mean energy of the middle 80% of its filled states, over all its element's atoms, and its marks are the means around their 10% and 90% points. Its count includes its share of the bonds, so a formally empty shell has one too.", "In our tests against measurement (in arXiv:1505.05245 and arXiv:2007.11150), r²SCAN put the d states of Zn and Cd 1.6 to 3.2 eV too high.", "Energies are from the Fermi level, and states are counted down to −12 eV, or −17 for Zn 3d. A shell may have gaps between its marks, so its centre is a mean and needn't be a level. Weight in a distant band can pull a mark far out, and the centre too.", "Densities of states are of both spins, and are converged to about 5%, except beside narrow peaks and in dips. Those at the Fermi level are averaged over about 0.1 eV, so beside a steep edge they take in its tail.", "These states are calculated without spin–orbit coupling, which would split Au 5d."], "caution": "Some of these results are doubtful; see the notes after them.", "structure": {"cell": {"a": 2.984, "c": 14.695}, "sites": [["Cu", "2g", 0, 0, 0.2139], ["Cu", "2g", 0, 0, 0.4043], ["Au", "1a", 0, 0, 0], ["Zn", "1d", 0.5, 0.5, 0.5], ["Zn", "2h", 0.5, 0.5, 0.1177], ["Zn", "2h", 0.5, 0.5, 0.3084]], "relaxed_in": "r²SCAN", "starting_structure": "a calculated one from the Alexandria database"}, "values": {"filled_shells": {"Cu 3d": {"electrons_per_atom": 9.8, "centre_eV": -3.41, "lower_mark_eV": -4.6, "upper_mark_eV": -2.6}, "Au 5d": {"electrons_per_atom": 9.8, "centre_eV": -5.19, "lower_mark_eV": -7.3, "upper_mark_eV": -3.6}, "Zn 3d": {"electrons_per_atom": 10.0, "centre_eV": -7.78, "lower_mark_eV": -8.2, "upper_mark_eV": -7.0}}, "states_at_the_fermi_level_per_eV_per_atom": 0.24, "mean_states_per_eV_per_atom_in_ranges_from_the_fermi_level": {"−1.5 to 0 eV": 0.29, "−0.3 to 0 eV": 0.24, "0 to 0.3 eV": 0.23, "0 to 1.5 eV": 0.19}, "shares_at_the_fermi_level_percent": {"Cu 3d": 11, "Au 5d": 3, "Zn 3d": 1, "the rest": 85}, "states_at_the_fermi_level_per_eV_per_atom_of_its_element": {"Cu 3d": 0.067, "Au 5d": 0.061, "Zn 3d": 0.006}}, "ground_state": {"method": "r²SCAN", "program": "our DFT code", "energy_above_hull_meV_per_atom": 9, "magnetic_order": "none"}, "notes_on_the_results": {"notes": ["Within 1.5 eV of the Fermi level the density of states, per eV and atom and averaged over about 0.1 eV, is highest (0.35) at the lower end of that range. Within 1.5 eV of the Fermi level it is lowest (0.15) at the upper end of that range.", "The rest of the states lies in shells that aren't named, such as most elements' outer s, or in no orbital, as between the atoms. At the Fermi level it is so large that the named shells are a poor description. Most metals' empty p shells aren't projected on, so their neighbours' counts and shares take in part of that weight."]}, "run_times": {"this_property": ["Our DFT code, r²SCAN single point with density of states (10 atoms, 432 k-points, 2,420-point k-mesh for the density of states): 19 s on 16 vCPUs (AMD EPYC)."]}}